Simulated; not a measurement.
{"formula": "BaCaTe4", "space_group": "P4/nbm", "property": "doping limits", "method": {"name": "r²SCAN+rVV10 supercells of the charged native defects, at one k-point, corrected for their size, and set against HSE06's band edges", "program": "VASP 6.6.1, with our DFT code for the band edges and the permittivity, and pydefect 0.10.1 for the correction", "known_error": "Where two crystals' limits differed by 0.75 eV or more, the one with the lower value had reached the higher measured carrier density in 26 of 26 p-type pairs, mostly against three oxides, and 36 of 47 n-type ones, and in wide gaps the limits can be too hopeful by 0.7 eV or more."}, "notes": ["A limit is the Fermi level at which the first of these native defects costs nothing, and says nothing of whether a dopant dissolves or is shallow."], "caution": "The crystal's structure or ground state is in some doubt; see the notes after the results.", "structure": {"origin_choice": 2, "cell": {"a": 7.005, "c": 8.461}, "sites": [["Ba", "2a", 0.25, 0.25, 0], ["Ca", "2b", 0.25, 0.25, 0.5], ["Te", "8m", 0.1091, 0.8909, 0.2734]], "relaxed_in": "r²SCAN+rVV10", "starting_structure": "a calculated one from the Alexandria database"}, "values": {"host_band_gap_eV": 0.85, "p_type_limit_above_valence_band_eV": -1.09, "n_type_limit_below_conduction_band_eV": 0.44, "growth_for_these_limits": "the best for each doping"}, "ground_state": {"method": "r²SCAN+rVV10", "program": "our DFT code", "energy_above_hull_meV_per_atom": 34, "magnetic_order": "none"}, "notes_on_the_results": {"notes": ["The limits are from vacancies of Ba, Ca and Te; the vacancy of a whole Te₂ group; interstitial Ba, Ca and Te; the antisites Ba on Te, Ca on Te, Te on Ba and Te on Ca. Net charges are in brackets, with any spin. The elements' usual charges are no guide here, so each is taken with its electrons paired at growing charges of both signs, up to one that is too great for it, and beyond 4 only as far as its ions' full charges lead. One that involves only Ba or Ca keeps its usual charge, though. Unpaired electrons are tried where one of those states has a level for them. A listed state needn't be the defect's stable one anywhere in the gap, and at a high charge may include carriers that the host traps beside it. A defect that rebuilds its bonds in a way that wasn't calculated may cost less, which would make a limit too hopeful. No group was calculated as an interstitial. The supercell has 48 atoms, and its images lie 13.0 Å apart. There, at one mean-value k-point, away from Γ, VASP relaxed 78 defect structures with PBEsol, and then, with r²SCAN+rVV10, each defect's best at each charge that it held. A relaxation stops, often at its first step in the second functional, once it is predicted to gain under 4 meV more in the first or 8 meV in the second, and that gain is counted. One that runs out of steps may have up to 50 meV left. The size correction (after Kumagai and Oba) uses a static permittivity of 10.6 to 14.0 by axis.", "Aligned by the mean electrostatic potential, HSE06's valence-band top lies 0.20 eV below r²SCAN+rVV10's, and its conduction-band bottom 0.20 eV above r²SCAN+rVV10's, whose gap is 0.46 eV with the supercell's settings. These values leave out spin–orbit coupling, which narrows the ground state's gap by 0.05 eV. The chemical potentials are bounded by the crystal's competing phases, calculated in our DFT code with r²SCAN+rVV10 at 0 K. Any lower form of its own formula is ignored. These energies put the crystal 34 meV per atom above its competing phases of other formulas, so it is taken as level with them, which narrows the chemical potentials' range or fixes them.", "p-type limit: −1.09 eV, counted from the valence-band top into the gap, and so inside the band. Only with the Fermi level there would Te on Ca (2+) cost nothing. This is with chemical potentials, counted from the elements at 0 K, of −4.22 eV for Ba, −3.81 eV for Ca and −0.04 eV for Te, in equilibrium with solid BaTe₃ from the Materials Project, solid CaTe from the Materials Project and solid BaTe₂ from the Materials Project.", "In that growth, with the Fermi level at the valence-band top, the formation energies, in the order in which the donors would pin it, are 2.18 eV for Te on Ca (2+), 2.50 eV for Te on Ba (2+), 3.11 eV for the Te₂ vacancy (2+), 1.84 eV for Te on Ca (+, spin 1/2), 3.76 eV for Ca on Te (2+), 3.81 eV for interstitial Te (2+), 1.94 eV for Te on Ba (+, spin 1/2), 4.16 eV for interstitial Ca (2+), 4.20 eV for Ba on Te (2+), 5.11 eV for interstitial Ba (2+), 3.91 eV for interstitial Ca (+, spin 1/2), 4.16 eV for Ba on Te (+, spin 1/2) and 5.33 eV for interstitial Ba (+, spin 1/2). Where a defect costs more at a greater charge, by these energies it never takes that charge with the Fermi level in the gap. Te on Ca (2+) has 8 Te at 3.19 to 3.36 Å, where Ca had 8 Te at 3.31 Å.", "n-type limit: 0.44 eV, counted from the conduction-band bottom into the gap. With the Fermi level there, the Ba vacancy (2−) and the Ca vacancy (2−) cost nothing. This is in the same growth.", "In that growth, with the Fermi level at the conduction-band bottom, the formation energies, in the order in which the acceptors would pin it, are −0.87 eV for the Ba vacancy (2−), −0.87 eV for the Ca vacancy (2−), −0.07 eV for Te on Ba (2−), 0.74 eV for Te on Ca (4−), 0.80 eV for Te on Ba (4−), 1.57 eV for Te on Ca (5−, spin 1/2), 0.69 eV for Te on Ca (2−), 2.06 eV for the Te₂ vacancy (4−), 1.78 eV for interstitial Te (3−, spin 1/2), 1.79 eV for the Te₂ vacancy (3−, spin 1/2), 2.79 eV for interstitial Te (4−), 1.44 eV for interstitial Te (2−), 1.50 eV for the Te₂ vacancy (2−), 0.88 eV for the Te vacancy (−, spin 1/2), 1.31 eV for interstitial Te (−, spin 1/2), 3.07 eV for Ca on Te (2−), 3.67 eV for Ba on Te (2−) and 1.84 eV for the Te₂ vacancy (−, spin 1/2). Where a defect costs more at a greater charge, by these energies it never takes that charge with the Fermi level in the gap. For a lower form of interstitial Te (4−), Ba on Te (4−), Ca on Te (4−) and Ca on Te (3−) there is only a rough estimate from PBEsol, by which each would pin the Fermi level later. Around the Ba vacancy (2−), its 8 nearest Te (at first 3.56 Å away) move by under 0.05 Å on average, and its 2 nearest Ca (at first 4.23 Å away) move about 0.05 Å inwards.", "The Te vacancy (2+), the Te vacancy (+), the Te₂ vacancy (4+), the Te₂ vacancy (3+), interstitial Te (4+), interstitial Te (+), interstitial Te (3+), Ba on Te (4+), Ba on Te (3+), Ca on Te (4+), Ca on Te (3+), Te on Ba (4+), Te on Ba (3+), Te on Ca (4+) and Te on Ca (3+) are left out, since each doesn't hold that charge here, and takes electrons from the valence band or from distant atoms. The Te vacancy (2−) is left out, since it doesn't hold that charge here, and gives electrons to the conduction band or to distant atoms. Whether a defect holds a charge was tested only in PBEsol or r²SCAN, so a state that is left out might be held with the Fermi level between r²SCAN's band edge and HSE06's. The p-type limit lies beyond r²SCAN's own band edge, so such a state could pin the Fermi level sooner. A hole or an electron in a wide orbital that is made of a band's own states is taken to move with that band's edge from r²SCAN to HSE06. The formation energies above include that change, which is 0.39 eV for interstitial Te (2+), 0.40 eV for interstitial Te (4−) and 0.20 eV for Te on Ca (5−, spin 1/2). Far inside a band, a charge state that wasn't calculated can form first. So may one that the defect doesn't hold at the band's edge. Such a limit can therefore be too hopeful, by up to about 1 eV.", "The remaining notes are on the crystal's structure and ground state.", "In r²SCAN+rVV10, a gap as narrow as this crystal's is often half the real one, or less."]}, "run_times": {"this_property": ["Our DFT code, r²SCAN single point, 2 runs (12 atoms): 8 s (36 k-points) and 15 s (96 k-points) on 4 vCPUs.", "Our DFT code, r²SCAN single point with band energies, 3 runs (12 atoms): from 11 s (54 k-points, bands at 4 k-points) to 2.0 min (64 k-points, bands at 39 k-points) on 4 vCPUs, summing to 2.4 min.", "Our DFT code, HSE06 single point with band energies (12 atoms, 32 k-points, bands at 1 k-point): 91 s on 16 vCPUs (Intel Xeon 6975P-C).", "Our DFT code, r²SCAN DFPT Γ-point phonons, permittivity and Born charges with their ground state (12 atoms, 64 k-points, further k-points of its own for the field's response): 81 s on 16 vCPUs (AMD EPYC).", "pydefect, finite-size charge corrections, 109 runs: 2 to 4 s each on 4 vCPUs (Intel Xeon), summing to 4.1 min.", "Its runs, timed or not, include those on the perfect crystal, and any on an element, but not those behind its hull of competing phases."]}}